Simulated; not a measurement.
{"compound": "Mn(hfac)2(H2O)2", "formula": "C10H6F12MnO6", "g_per_mol": 505.1, "ligands_with_charges_guessed_from_their_bond_lengths": {"hfac": "FC(F)(F)C(=O)C=C([O-])C(F)(F)F, bound by 2 O", "H2O": "O, bound by 1 O"}, "crystal": "The start is a measured structure (at 296 K, Jasmine R. Bryant et al., 2002, doi:10.1021/ic025541z; COD 4318000). Some of its sites were disordered, and only one of each was kept. As it's used here, it's in C2/c and is made of molecules, with 2 C10H6F12MnO6 in a primitive cell.", "method": "Plane-wave PAW DFT in VASP 6.6.1, at 520 eV, without spin–orbit coupling. rev-vdW-DF2 relaxed the crystal, with its cell and in its starting symmetry unless a mode at Γ proved clearly unstable, and the free molecule. r²SCAN-D4, r²SCAN+rVV10 and, in all but the dearest crystals, PBE0-D4 are single points on those structures. The compound is taken to stay this crystal and to evaporate whole: melting, other crystal forms, the loss of a ligand and decomposition weren't calculated, so a value doesn't show that it can be sublimed. Each molecule is in a cube that keeps it over 9 Å from its images, with a dipole correction. The crystal's k-mesh is 2×2×2 for its energies, in a primitive cell of 8.0×9.6×11.5 Å. PBE0's exact exchange is cut off at 7 Å in both phases. No larger or smaller molecule was tried in the vapour. Its vibrations weren't calculated, so it has no vapour pressure, and the crystal's stability is untested.", "known_errors": ["In a check against measurements, rev-vdW-DF2 met our marks for enthalpies and temperatures, but missed our mark for changes between like compounds. They're mostly halides, carbonyls, cyclopentadienyls and β-diketonates, with no amide or alkoxide. Some vibrations, single points and gases' shapes were redone after its first scores.", "On 69 measured crystals the enthalpy's mean error was 13% in rev-vdW-DF2, 13% in r²SCAN-D4, 19% in r²SCAN+rVV10 and 11% in PBE0-D4, with biases of +8%, +3%, +17% and +3%. Part of that is the measurements', as two of one compound differ by 13% on average, in the 39 that have several. In rev-vdW-DF2 the change between 92 like pairs was off by 14 kJ/mol (81% of its mean size), with the right sign in 40 of the 53 changes of 10 kJ/mol or more.", "On 29, the kelvins at which a measured pressure is reached were off by 8%, 12%, 8% and 12%, in that order of methods, and the pressures by a mean 1.0, 1.6, 1.0 and 1.7 powers of ten. For the 16 metal-organics, hypothetical packings included, log10 of the calculated pressure over the measured one averaged +1.2, +1.9, +0.1 and +2.4, and 9 M(acac)3's entropies of sublimation were 12 to 20% too high, which r²SCAN+rVV10's high enthalpies offset.", "Hypothetical packings were off by 24% in 25 enthalpies and 15% in 6 temperatures, in rev-vdW-DF2. The worst temperature, ZrBr4's, was off by -44%.", "A second DFT program, our DFT code, repeated 44 early crystals' static energies on the same structures. It differed by a mean 1.5% in r²SCAN+rVV10, but was always lower in rev-vdW-DF2: by 4 to 7% for compounds with carbon, and by up to 18% for halides.", "In small crystals, 680 eV (six tested) or finer grids (five) moved the static energies by 0.6% at most. Another 3 Å on the least vacuum and the mesh's least repeat (eleven) moved them by up to 0.3%, or 2% in SbI3. A larger cell for the vibrations moved six crystals' entropies by up to 1.6%, and their lowest optical modes by up to 7%, but in 39 whose first cell had forces of over 0.04 eV/Å it moved the entropy by up to 6%, and in 17 of those a low mode by 10 to 58%. ", "For a random 30 early molecules of over 35 atoms, a longer search of the gas's shapes, from another seed, gained at most 0.6 kJ/mol (0.3% of the static energy). "], "spin": {"net_unpaired_electrons": "5", "about": "The lowest that was found in r²SCAN, for the molecule in its starting shape. It's held in both phases, with the crystal's molecules parallel.", "others_in_kJ_per_mol_above_it": {"3": 166, "1": 203}}, "sublimation": [{"change": "Mn(hfac)2(H2O)2, crystal → Mn(hfac)2(H2O)2, gas", "static_energy_kJ_per_mol": {"rev-vdW-DF2": 173.0, "r²SCAN-D4": 184.2, "r²SCAN+rVV10": 207.4, "PBE0-D4": 171.5, "range": "35.9 kJ/mol, 20% of their mean size"}, "enthalpy_at_298_K_kJ_per_mol_guessed_as_2RT_less": {"rev-vdW-DF2": 168.1, "r²SCAN-D4": 179.3, "r²SCAN+rVV10": 202.5, "PBE0-D4": 166.5, "range": "36.0 kJ/mol, 20% of their mean size"}}], "parts_of_the_first_static_energy_kJ_per_mol": {"parting_the_rigid_molecules_in_rev-vdW-DF2": 208.3, "their_relaxing_in_the_gas_in_rev-vdW-DF2": -35.3, "the_D4_term_of_r²SCAN-D4": 63.6, "the_D4_term_of_PBE0-D4": 106.3}, "in_rev-vdW-DF2": {"mean_bonds_Å": {"measured": {"Mn–O": 2.156}, "relaxed_crystal": {"Mn–O": 2.153}, "gas": {"Mn–O": 2.14}}, "crystal": {"density_g_per_cm3": 2.03, "short_contacts_between_molecules_Å": {"O···H": 1.79, "C···H": 2.69, "O···O": 2.73, "Mn···O": 3.63}, "space_group": "C2/c", "hall_symbol": "-C 2yc", "cell_Å_and_degrees": [21.609, 8.003, 9.598, 90.0, 95.355, 90.0], "fractional_sites": "Mn 0.5000 0.9307 0.7500; F 0.0999 0.1595 0.1572; F 0.1813 0.0620 0.0616; F 0.0900 0.9440 0.0153; F 0.2011 0.5757 0.6409; F 0.1778 0.3782 0.4859; F 0.2457 0.3296 0.6664; O 0.0456 0.2537 0.8990; O 0.0846 0.4096 0.6553; O 0.0310 0.6318 0.8884; C 0.1491 0.2548 0.8268; C 0.1024 0.2105 0.9120; C 0.1370 0.3534 0.7074; C 0.1195 0.0939 0.0378; C 0.1915 0.4072 0.6252; H 0.1964 0.2126 0.8554; H 0.0594 0.6081 0.9732; H 0.4992 0.2051 0.9224"}, "gas": {"Mn(hfac)2(H2O)2": {"search": "The learned potential OrbMol-v2 relaxed 24 shaken starts, with any groups turned, and no other isomer tried. DFT relaxed the shape that it has in the crystal's start, and the potential's lowest. The second ended lower, by 1.1 kJ/mol.", "ligand_atoms_at_bonding_distance": "Mn has 6 O", "dipole_D_in_r²SCAN": 4.38, "structure_Å": "Mn -1.014 1.080 0.382; F 1.387 -2.743 0.296; F 0.718 -3.049 2.367; F 2.768 -2.371 1.965; F 2.030 3.327 3.487; F 2.596 3.550 1.375; F 3.697 2.153 2.667; F -4.585 -1.098 -2.063; F -3.242 -2.712 -2.709; F -3.707 -2.457 -0.576; F 1.213 -1.673 -3.631; F 2.367 -0.693 -2.039; F 1.611 0.486 -3.733; O -0.258 -0.672 1.255; O 0.298 2.032 1.690; O -2.508 0.102 -0.695; O 0.131 0.809 -1.349; O -2.793 1.286 1.714; O -1.183 3.226 -0.276; C 1.839 0.221 1.996; C -1.093 -1.041 -2.257; C 0.957 -0.800 1.608; C 1.445 1.562 1.998; C -2.275 -0.821 -1.542; C 0.030 -0.217 -2.096; C 1.472 -2.251 1.563; C 2.462 2.645 2.388; C -3.456 -1.786 -1.737; C 1.313 -0.540 -2.884; H 2.859 -0.033 2.269; H -1.036 -1.887 -2.936; H -2.723 1.003 2.644; H -3.469 0.720 1.290; H -0.825 3.343 -1.176; H -0.562 3.684 0.326"}}}, "run_times": ["r²SCAN single point on a molecule, to choose its spin, in VASP, 3 runs (35 atoms): 122 to 737 s each on 16 vCPUs (AMD EPYC).", "rev-vdW-DF2 relaxation of a crystal and its cell in VASP (70 atoms): 6,052 s on 16 vCPUs (AMD EPYC).", "single points on a crystal, up to r²SCAN+rVV10, in VASP (70 atoms): 2,024 s on 16 vCPUs (Intel Xeon).", "single points on a crystal, up to PBE0, in VASP (70 atoms): 52,700 s on 32 vCPUs (Intel Xeon).", "rev-vdW-DF2 single point on a molecule in its crystal's shape, in VASP (35 atoms): 3,093 s on 16 vCPUs (AMD EPYC).", "a search of a molecule's shapes, with the learned potential OrbMol-v2 (35 atoms): 86 s on 8 vCPUs (AMD EPYC).", "rev-vdW-DF2 relaxation of a molecule in VASP, 2 runs (35 atoms): 4,256 to 4,609 s each on 16 vCPUs (AMD EPYC).", "single points on a molecule, up to r²SCAN+rVV10, in VASP (35 atoms): 1,431 s on 16 vCPUs (AMD EPYC).", "single points on a molecule, up to PBE0, in VASP (35 atoms): 1,435 s on 16 vCPUs (AMD EPYC)."]}